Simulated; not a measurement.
{"formula": "C6H5Br3Se", "space_group": "C2/c", "property": "refractive index and optical absorption", "method": {"name": "r²SCAN+rVV10 by independent particles, moved to HSE06's gap, without excitons, local fields, phonons or spin–orbit coupling", "program": "dft", "known_error": "In our tests on 54 crystals with direct gaps over 1.2 eV, it missed the refractive index measured below the gap by 3% on average, while Abbe numbers were about a quarter too high, and absorption near the edge was often only half the measured."}, "notes": ["Local fields would lower the index and the absorption most for light polarised perpendicular to its chains.", "The onsets share the error of HSE06's gap. In our tests on 150 semiconductors to which it gave 1 to 4 eV, HSE06 missed the measured gap by 0.3 eV on average, and was up to about 1 eV too narrow in ionic ones.", "Coordinates of k are in the reciprocal axes of the conventional cell.", "The remaining notes are on the crystal's structure and ground state.", "The gap in r²SCAN+rVV10 is typically 20 to 30% too narrow, by our tests."], "values": {"refractive_index_at_long_wavelengths": 2.37, "electronic_permittivity": 5.62, "refractive_index_at_589_nm": 2.87, "refractive_index_at_589_nm_by_polarisation": {"along b": 2.1, "nearly perpendicular to the bc plane": 3.07, "at 3° from c": 3.29}, "birefringence_at_long_wavelengths": 0.6, "birefringence_at_589_nm": 1.195, "abbe_number": null, "onset_of_direct_absorption_at_1_per_μm_eV": 2.45, "onset_above_band_gap_eV": 0.11, "onset_of_direct_absorption_at_10_per_μm_eV": 2.61, "direct_absorption_at_589_nm_per_μm": 0, "efficiency_of_an_ideal_solar_cell_0.5_μm_thick_by_direct_absorption_percent": 12.7}, "structure": {"cell": {"a": 11.316, "b": 22.264, "c": 8.004, "beta": 110.8}, "sites": [["C", "8f", 0.0459, 0.131, 0.0245], ["C", "8f", 0.054, 0.2393, 0.0231], ["C", "8f", 0.0776, 0.2418, 0.544], ["C", "8f", 0.0851, 0.1346, 0.5427], ["C", "8f", 0.1153, 0.1842, 0.0577], ["C", "8f", 0.1484, 0.1894, 0.5771], ["H", "8f", 0.0938, 0.0881, 0.0505], ["H", "8f", 0.1079, 0.2806, 0.0464], ["H", "8f", 0.125, 0.285, 0.5719], ["H", "8f", 0.2178, 0.1817, 0.1096], ["H", "8f", 0.2507, 0.1912, 0.6297], ["Se", "8f", 0.1815, 0.0607, 0.5912], ["Br", "4e", 0, 0.6197, 0.25], ["Br", "4e", 0, 0.9995, 0.25], ["Br", "8f", 0.1779, 0.4139, 0.1132], ["Br", "8f", 0.1782, 0.4144, 0.5638]], "relaxed_in": "r²SCAN+rVV10", "starting_structure": "a measured one from the Crystallography Open Database"}, "ground_state": {"method": "r²SCAN+rVV10", "program": "dft", "energy_above_hull_meV_per_atom": 134, "magnetic_order": "none"}, "notes_on_the_results": {"notes": ["Every transition is moved up by 0.55 eV, which makes the least direct gap 2.45 eV, as in HSE06. The band gap in HSE06 is 2.35 eV, and without phonons nothing is absorbed between the two.", "The transition across r²SCAN+rVV10's least direct gap, at the zone-boundary point k = (0, 1, 0), is forbidden or nearly so: its Kane energy 2|p|²/m is under 0.01 eV. The first transition at that point whose mean Kane energy is 1 eV or more lies 0.20 eV higher.", "Some polarisation reaches 1 per μm at 2.45 eV, and at 2.80 eV all of them do, a spread of 0.35 eV. The first polarisation lies along c and the last along b, 90° apart.", "Up to 9 eV, the mean ε₂, smoothed by 0.1 eV, has peaks of 14 at 2.9 eV, 4.6 at 6.0 eV and 2.7 at 8.6 eV.", "The mean index rises by 1.0447 from 656 to 486 nm, for an Abbe number of 1.8, which doesn't count, since the crystal absorbs at or near those wavelengths.", "Sunlight (AM1.5G) offers 8.3 mA/cm² above the band gap of 2.35 eV, of which a film 500 nm thick on a mirror, with no reflection at its front, absorbs 6.7 by direct transitions. With only the radiative loss of a perfect absorber with that gap, a film's efficiency would be 12.7%."]}, "run_times": {"this_property": ["HSE06 single point with band energies (60 atoms, 9 k-points, bands at 9 k-points): 57 s on 32 vCPUs (AMD EPYC).", "r²SCAN+rVV10 single point with independent-particle optics (60 atoms, 20 k-points, 325 bands, k·p interpolation between the k-points): 88 s on 16 vCPUs (AMD EPYC).", "r²SCAN+rVV10 single point with independent-particle optics (60 atoms, 20 k-points, 1 k-point for the optics, 87 empty bands): 37 s on 16 vCPUs (AMD EPYC).", "Together these used 64 vCPU-minutes."]}}